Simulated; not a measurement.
{"formula": "La4PtGa3", "space_group": "Pmm2", "property": "optical response and colour of a metal", "method": {"name": "r²SCAN", "program": "dft", "known_error": "In our tests on 21 metals, its reflectance near 633 nm missed the measured one by 4 percentage points in the median, but by 19 to 28 in copper, TiN and AuAl₂, and in an earlier test by 38 in VN."}, "notes": ["The spectrum is that of independent particles, without local fields or spin–orbit coupling. The free electrons' damping isn't calculated, but taken as 0.1 eV. The transitions between bands are smeared by 0.1 eV, and their lifetimes, which would smooth peaks and dips, are left out.", "A reflectance is a flat surface's at normal incidence, and the colour is that of its mirror reflection in daylight. They and ε are means over polarisations. The film is free-standing and has that mean ε, and the sunlight is AM1.5G. The sphere is far smaller than the wavelength, and a value for a range is a mean over photon energy.", "r²SCAN misplaces the f levels of La, so the transitions from or to them are unreliable.", "The lowest plasmon is taken as the first energy at which ε₁ rises through zero with an ε₂ under 2, or under 5 if that zero is sharp. The strongest peak of energy loss can lie far higher. Over 8 eV ε₁ often grazes zero, so the plasmon can be many eV wide, and another zero could have counted. Its energy hasn't been tested against measurement."], "structure": {"cell": {"a": 4.37, "b": 4.532, "c": 10.981}, "sites": [["La", "1a", 0, 0, 0], ["La", "1b", 0, 0.5, 0.4784], ["La", "1c", 0.5, 0, 0.7056], ["La", "1d", 0.5, 0.5, 0.208], ["Pt", "1a", 0, 0, 0.2736], ["Ga", "1b", 0, 0.5, 0.7797], ["Ga", "1c", 0.5, 0, 0.4127], ["Ga", "1d", 0.5, 0.5, 0.9189]], "relaxed_in": "r²SCAN", "starting_structure": "a calculated one from the Alexandria database"}, "values": {"unscreened_plasma_energy_of_free_electrons_eV": 2.21, "least_unscreened_plasma_energy_over_polarisations_eV": 1.69, "polarisation_of_plasmon_and_onset": "along b", "lowest_plasmon_eV": 12.27, "interband_onset_eV": null, "reflectance_percent": {"450 nm": 50, "550 nm": 55, "633 nm": 56, "650 nm": 56}, "permittivity_at_633_nm": {"ε1": -2.6, "ε2": 20}, "interband_ε2": {"0.5 eV": 68, "0.75 eV": 55, "1 eV": 35, "1.25 eV": 28, "1.5 eV": 23, "2 eV": 20, "3 eV": 9.4, "5 eV": 7.6}, "plasmonic_quality_−ε1/ε2_at_633_nm": 0.13, "colour_CIELAB": {"L*": 79, "a*": 0, "b*": 4, "C*": 4}, "sunlight_absorbed_by_an_opaque_piece_percent": 43, "daylight_through_a_10_nm_film_percent": 26, "width_of_hyperbolic_range_eV": 0.0, "absorption_of_a_small_sphere_in_water_um2_per_um3": {"400 to 700 nm": 20, "700 to 1350 nm": 5.7}, "mean_interband_ε2_from_800_to_2500_nm": 40}, "ground_state": {"method": "r²SCAN", "program": "dft", "energy_above_hull_meV_per_atom": 39, "magnetic_order": "none"}, "notes_on_the_results": {"notes": ["The free electrons' plasma energy is 2.21 eV (2.4 along a, 2.5 along b and 1.7 along c). The plasmon is given for light polarised along b, where the crystal conducts best. That polarisation's ε₁ first rises through zero at 0.41 eV, but with an ε₂ of 66 that is too damped to count as a plasmon. The lowest zero that is sharp, or has little loss, is the plasmon at 12.27 eV.", "Up to 8 eV, the mean ε₂ of the transitions between bands has a local peak of 9.2 at 4.3 eV. For light polarised along b, the ε₂ of the transitions between bands is already over 1 at 0.3 eV, the lowest energy that is looked at, so no onset is given. A clear window, in which it stays under 1 just above the plasmon, is looked for only where the plasmon lies under 5 eV.", "At 633 nm, depending on the polarisation, it reflects 54% along a, 56% along b and 59% along c, a contrast of 6 points by the unrounded values.", "The absorption of a small sphere of it in water has no strong, clear peak between 0.5 and 5 eV, but rises to 66 μm² per μm³ by 5 eV. The sphere's plasmon needs ε₁ near −3.5 and a small ε₂.", "From 3.66 eV to 4.53 eV, ε₁ is negative for one polarisation and positive for another, and that is the widest of several such stretches. But to count as hyperbolic it has to be larger in size than ε₂ in both, and no such range is 0.05 eV wide. Within that stretch it comes nearest at 4.21 eV, where ε is 1.1 + 9.8i along a, 0.66 + 8.3i along b and −1.1 + 9.6i along c."]}, "run_times": {"this_property": ["r²SCAN single point with independent-particle optics (8 atoms, 288 k-points, 144-point k-mesh for the optics, 164 bands, k·p interpolation between the k-points): 2.3 min on 4 vCPUs (AMD EPYC)."]}}